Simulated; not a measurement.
{"material": "amorphous Hf₀.₆La₀.₄O₁.₅₄N₀.₁₇ on GaN", "family": "amorphous insulators on GaN and silicon carbide", "design": {"channel": "GaN", "host": "Hf", "guest": "La", "share": 0.4, "nitrogen": 0.1}, "what": "band alignment of amorphous Hf₀.₆La₀.₄O₁.₅₄N₀.₁₇ on GaN(0001)", "method": "The line-up is the mean of 10 stacks in r²SCAN, and the insulator's edges are the median of 6 vibrating cells in dielectric-dependent PBE0. All were quenched with the learned potential PET-MAD. The channel's edges are HSE06's, with spin–orbit coupling. The code is our DFT code, but for the channel's lattice and spin–orbit shift and the permittivity, which are VASP's. The interfaces are abrupt, with no interlayer. A stack has a gap if r²SCAN gives it over 0.3 eV at its one k-point. The others are averaged in, and the barriers are unsound if they are the majority. The optical permittivity is from r²SCAN in VASP.", "check_against_measurements": {"summary": "Barriers for holes were compared with 18 photoemission values from three groups, mostly of simple oxides on GaN. A change of insulator within one group's values was 0.63 eV off, against 1.03 eV for predicting no change, but among the metal oxides alone it was hardly better than predicting no change. Barriers for electrons failed the same check (1.6 eV off, no better than no change), and oxynitrides, the interface's own dipole and the other properties are unchecked.", "properties": {"barrier for holes": {"bar": "missed, with an error in a change of 0.63 eV, where 0.5 was allowed and predicting no change gives 1.03", "least_change_taken_as_resolved": "0.65 eV"}}, "failed": {"barrier for electrons": "an error in a change of 1.63 eV, against a bar of 0.50 and 1.60 for predicting no change"}}, "known_limit": "Against 12 measured cases on GaN and SiC, ten of this method's conduction edges were within about 0.8 eV, as often high as low. MgO's was about 3 eV too low, and that of an oxide of Al and Ti 1.5 eV too high. So a change in the barrier for electrons between insulators was no better than predicting none.", "caveats": ["By our own rule, a cell is partly crystallised if its cations' strongest Bragg peak is over half a perfect crystal's. Glassy ones have 0.15 to 0.4 of it, and some lie between.", "The hybrid's gaps of these glasses can miss those of real films by about 2 eV either way. Silica's is 9.9 eV against a measured 8.9 (Afanas'ev and Stesmans, 2000), and MgO's barriers on GaN are 2.3 eV for holes and 0.1 for electrons, against a measured 1.2 and 2.8 (Supardan and colleagues, 2019)."], "against_photoemission": "This very pair wasn't compared. In the check's HfO₂ on GaN, the barrier for holes is 0.31 eV above the median of 2 series of measurements (whose values span 1.3 eV). Nitrogen moves the valence edge, and this design may miss by another amount.", "percent_of_stacks_with_a_gap": 90.0, "channel_gap_ev": 3.154, "values": {"electron_barrier_ev": 1.654, "hole_barrier_ev": 0.033, "insulator_gap_ev": 4.841, "density_g_cm3": 7.912, "optical_permittivity": 4.41}, "standard_errors_of_sampling": {"electron_barrier_ev": 0.122, "hole_barrier_ev": 0.146, "insulator_gap_ev": 0.111, "density_g_cm3": 0.059, "optical_permittivity": 0.027}, "partly_crystallised_but_counted_with_the_rest": {"stacks": "0 of 10", "cells_of_the_glass": "0 of 6"}, "definitions": "The barrier for holes is the channel's valence edge less the insulator's, and that for electrons is the insulator's conduction edge less the channel's. By our own rule, the glass's valence edge passes over one filled level for every 20 anions, which in oxides usually puts it 0.2 to 0.7 eV under the highest, and with nitrogen can put it further. Its conduction edge passes over up to as many empty levels that are spread over fewer than ten atoms.", "run_times": ["r²SCAN and HSE06 on the channel's crystal in our DFT code (4 atoms): 11 s on 16 vCPUs (Intel Xeon).", "melt, quench and vibrations of the glass with PET-MAD, 6 runs (95 atoms): 2,082 to 2,188 s each on 4 vCPUs (AMD EPYC).", "r²SCAN relaxation of the glass in our DFT code, 6 runs (95 atoms): 188 to 1,425 s each on 16 vCPUs (AMD EPYC, Intel Xeon).", "levels of the glass in our DFT code, once with HSE06 and twice with dielectric-dependent PBE0, 6 runs (95 atoms): 432 to 1,003 s each on 16 vCPUs (AMD EPYC, Intel Xeon).", "melt and quench of the insulator on the channel with PET-MAD, 10 runs (277 atoms): 626 to 1,708 s each on 16 vCPUs (AMD EPYC, Intel Xeon).", "r²SCAN relaxation of the stack in our DFT code, 10 runs (367 atoms): 410 to 1,575 s each on 16 vCPUs (AMD EPYC, Intel Xeon)."]}